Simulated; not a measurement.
{"formula": "MnRh5Zn2", "space_group": "I4/mmm", "property": "magnetic ground state among collinear orders", "method": {"name": "r²SCAN", "program": "dft", "known_error": "On metals of V to Ni other than oxides and halides in our tests, it told rightly whether a magnet has a net moment or is an antiferromagnet in 82 of 96, made strong magnets' net moments 14% too large on average, and gave moments to 13 of 22 that have no magnetic order. Its competing phases and elements may have used any of our builds. Put on one zero, their energies agreed within 0.13 meV per atom in nine of ten, but about one magnetic run in fifty ended in another state."}, "notes": ["The moments are spins alone, and a site's is that within a sphere whose radius is about 0.4 of its atom's shortest bond.", "A label such as Rh2 counts that element's sites, in the structure's order.", "Plain r²SCAN's moments in the antiferromagnetic metals that we tested were about right where the measured ones are large, but 1 to 2 μB too high where those are about 2 μB or less. Plain r²SCAN also gives moments, small or large, to many metals that have no magnetic order."], "caution": "Some of these results are doubtful; see the notes after them.", "structure": {"cell": {"a": 3.907, "c": 14.22}, "sites": [["Mn", "2a", 0, 0, 0], ["Rh", "2b", 0, 0, 0.5], ["Rh", "8g", 0, 0.5, 0.1267], ["Zn", "4e", 0, 0, 0.2492]], "relaxed_in": "r²SCAN", "starting_structure": "a calculated one from the Alexandria database"}, "values": {"magnetic_order": "antiferromagnetic", "kind_of_order_is_decided_in_this_method": true, "net_moment_μB_per_formula_unit": 0.0, "site_moments_μB": {"Mn": [3.7, -3.7], "Rh2": [0.06, -0.06, 0.02, -0.02]}, "list_of_orders": [{"order": "the ground state's order (spins opposed in half of the Mn–Mn pairs at 3.91 Å and half at 7.64 Å)", "energy_meV_per_magnetic_atom": -46}, {"order": "parallel spins", "energy_meV_per_magnetic_atom": 0}, {"order": "spins opposed in all of the Mn–Mn pairs at 3.91 Å and half at 7.64 Å", "energy_meV_per_magnetic_atom": 12.0}, {"order": "spins opposed in none of the Mn–Mn pairs at 3.91 Å and all at 7.64 Å", "energy_meV_per_magnetic_atom": 22}]}, "ground_state": {"method": "r²SCAN", "program": "dft", "energy_above_hull_meV_per_atom": 57}, "notes_on_the_results": {"notes": ["By their coarse meshes of k-points, the list's energies can be several meV off.", "Spins are opposed in half of the Mn–Mn pairs at 3.91 Å and in all at 5.53 Å. The spins form alternating (101) layers, 3.8 Å apart.", "This is the lowest state found from four collinear starts. The list's distances and energies, per Mn, are from rougher runs with fewer k-points, on the structure relaxed from parallel spins. With the two compared states relaxed and with the full k-points, this state lies 49 meV per Mn below parallel spins."]}}